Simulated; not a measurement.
{"formula": "Ni(BrO4)2·6H2O", "space_group": "P-3", "property": "electronic permittivity and Born charges", "method": {"name": "HSE06 perturbation theory, with the ions held, on the structure from r²SCAN+rVV10, in its magnetic order", "program": "dft", "known_error": "In our tests of HSE06 on 15 magnetic insulators, beside four in which it gave no value or didn't finish, the electronic permittivity was typically 6% from the measured one, and no crystal's mean error was much over 10%, except in two compounds of Eu, whose values were 20 and 51% too high, but no tested crystal was molecular or hydrogen-bonded."}, "notes": ["The indices and the reflectance, at normal incidence, hold well below the gap and above the vibrations, and the polarisability is by Clausius and Mossotti's relation. A single permittivity is a mean over directions, and the single index and the reflectance follow from the mean electronic permittivity. The principal indices are listed lowest first, and the birefringence is their spread.", "Tensors have x along a and y in the plane of a and b, and a Born tensor is that of the atom at its site's listed position, with a row for each direction of the field. An element's sites are numbered in the structure's order.", "The structure's stability wasn't tested in HSE06.", "The remaining notes are on the crystal's structure and ground state.", "Without a U, the gap in r²SCAN+rVV10 of a compound with moments on an open d shell can be several times too narrow.", "r²SCAN+rVV10 can choose the wrong magnetic order, or give one to a crystal that really has none."], "caution": "The crystal's structure or ground state is in some doubt; see the notes after the results.", "values": {"electronic_permittivity": 2.54, "refractive_index": 1.59, "principal_refractive_indices": [1.594, 1.594, 1.596], "birefringence": 0.002, "reflectance_below_the_gap": 0.053, "electronic_polarisability_Å3_per_formula_unit": 21.1, "electronic_permittivity_tensor": [[2.54, 0, 0], [0, 2.54, 0], [0, 0, 2.55]], "born_charges_e": [{"site": "Ni", "mean": 1.97, "tensor": [[2.01, 0.18, 0], [-0.18, 2.01, 0], [0, 0, 1.88]]}, {"site": "H1", "mean": 0.58, "tensor": [[0.47, -0.09, -0.02], [-0.11, 0.6, -0.25], [0.08, -0.06, 0.66]]}, {"site": "H2", "mean": 0.54, "tensor": [[0.46, 0.16, -0.02], [0.11, 0.65, 0.01], [-0.02, -0.07, 0.53]]}, {"site": "Br", "mean": 3.15, "tensor": [[3.15, -0.17, 0], [0.17, 3.15, 0], [0, 0, 3.15]]}, {"site": "O1", "mean": -1.09, "tensor": [[-0.86, 0.05, 0], [-0.05, -0.86, 0], [0, 0, -1.56]]}, {"site": "O2", "mean": -0.98, "tensor": [[-0.89, 0.03, -0.01], [0.15, -1.03, -0.09], [-0.03, -0.18, -1.02]]}, {"site": "O3", "mean": -1.16, "tensor": [[-1.05, -0.33, 0.13], [-0.4, -1.41, 0.28], [0.12, 0.24, -1.01]]}]}, "structure": {"cell": {"a": 7.84, "c": 4.879}, "sites": [["Ni", "1a", 0, 0, 0], ["H", "6g", 0.1074, 0.359, 0.1515], ["H", "6g", 0.0662, 0.7934, 0.3377], ["Br", "2d", "1/3", "2/3", 0.677], ["O", "2d", "1/3", "2/3", 0.345], ["O", "6g", 0.0828, 0.2401, 0.2489], ["O", "6g", 0.1218, 0.4935, 0.789]], "relaxed_in": "r²SCAN+rVV10", "starting_structure": "a measured one from the Crystallography Open Database"}, "ground_state": {"method": "r²SCAN+rVV10", "program": "dft", "energy_above_hull_meV_per_atom": 128, "magnetic_order": "ferromagnetic", "kind_of_order_is_decided_in_this_method": false}, "notes_on_the_results": {"notes": ["The remaining notes are on the crystal's structure and ground state.", "Its volume ends 11% smaller and its cell's c ends 10% shorter than in the measured structure from which it began. The calculation leaves out thermal and zero-point expansion.", "The magnetic order is undecided, since the lowest states are too close to rank with confidence."]}, "run_times": {"this_property": ["HSE06 single point (29 atoms, 9 k-points, spin-polarised): 8 s on 16 vCPUs (AMD EPYC).", "HSE06 DFPT permittivity and Born charges with their ground state (29 atoms, 9 k-points, further k-points of its own for the field's response, spin-polarised): 6.0 min on 16 vCPUs (Intel Xeon).", "Together these used 99 vCPU-minutes."]}}